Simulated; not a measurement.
{"formula": "Ag3PTe4", "space_group": "Pmn2_1", "property": "infrared spectrum", "method": {"name": "r²SCAN+rVV10, from the harmonic vibrations at Γ and the Born charges, with the response to a field in r²SCAN", "program": "dft", "known_error": "In our tests of r²SCAN on 200 measured infrared and Raman lines of 41 crystals, half of the frequencies were within 1.6% and nine in ten within 7%, soft ones worst, but no intensity was compared with a measurement."}, "notes": ["By symmetry, the optical modes are 10A2, seen in Raman spectra alone; and 13A1 + 9B1 + 13B2, seen in both Raman and infrared spectra.", "Only a few kinds of bond are examined in naming a mode's motion, so it may also stretch others.", "The lines are at their harmonic, transverse frequencies. Stability away from Γ wasn't calculated. Intensities are areas, averaged over directions and for a mole of the formula as it's written. A relative one has the largest as 100, and is null where symmetry forbids the line. Brackets give the direction of the field that is absorbed. Only the main shares of the kinetic energy are given.", "The remaining notes are on the crystal's structure and ground state.", "The ground state's two gaps alone don't show whether spin–orbit coupling has inverted the bands.", "r²SCAN+rVV10 puts Cu's and Ag's filled d levels too high, so such a compound's gap is typically 0.6 to 1.1 eV too narrow, and can close.", "With spin–orbit coupling a gap in r²SCAN+rVV10 is usually too narrow, unless the bands are inverted, so it needn't be nearer the real one than the gap without."], "caution": "Some of these results are doubtful; see the notes after them.", "structure": {"cell": {"a": 8.651, "b": 7.583, "c": 7.243}, "sites": [["Ag", "2a", 0, 0.1494, 0], ["Ag", "4b", 0.2335, 0.3052, 0.4507], ["P", "2a", 0, 0.819, 0.4723], ["Te", "2a", 0, 0.1173, 0.6102], ["Te", "2a", 0, 0.8065, 0.1286], ["Te", "4b", 0.2344, 0.6547, 0.5783]], "relaxed_in": "r²SCAN+rVV10", "starting_structure": "a calculated one from the Open Quantum Materials Database"}, "values": {"infrared_active_lines": 35, "strongest_line_cm-1": null}, "ground_state": {"method": "r²SCAN+rVV10", "program": "dft", "energy_above_hull_meV_per_atom": 83, "magnetic_order": "none"}, "notes_on_the_results": {"notes": ["In r²SCAN+rVV10 the least direct gap is only 0.17 eV, under our limit of 0.3 eV, below which the response to a field may not be converged. So the spectrum's numbers are only as calculated, and none but the number of lines counts as a value.", "The second strongest line, at 313 cm⁻¹, is 88% as strong as the strongest, so a small error could make them change places.", "The Born charges, as means over directions and each element's atoms, are 1.04 for Ag, 1.45 for P and −1.14 for Te. A line's dipole needn't follow from the mean Born charges, since their principal values run from 1.02 to 1.80 for P and from −1.95 to −0.39 for Te.", "The lowest frequency is too near zero to tell whether the crystal would distort, since for such a vibration a real one under 20 cm⁻¹ can't be told from an imaginary one.", "Spin–orbit coupling more than halves the gap in r²SCAN+rVV10, so these values, which leave it out, may be far off."]}, "run_times": {"this_property": ["r²SCAN+rVV10 finite-difference Γ-point phonons with their ground state (16 atoms, 96 k-points): 8.8 min on 16 vCPUs (AMD EPYC).", "r²SCAN DFPT permittivity and Born charges with their ground state (16 atoms, 96 k-points, further k-points of its own for the field's response): 5.1 min on 16 vCPUs (AMD EPYC).", "Together these used 3.7 vCPU-hours."]}}